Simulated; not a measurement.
{"formula": "Eu2V2O7", "space_group": "C2/m", "property": "magnetic ground state among collinear orders", "method": {"name": "r²SCAN", "program": "dft", "known_error": "On compounds whose moments are Eu's in our tests, it told rightly whether a magnet has a net moment or is an antiferromagnet in 40 of 65, gave a net moment to 25 of the 51 antiferromagnets, and gave moments to all 6 that have no magnetic order. Its competing phases and elements may have used any of our builds. Put on one zero, their energies agreed within 0.13 meV per atom in nine of ten, but about one magnetic run in fifty ended in another state."}, "notes": ["The moments are spins alone, and a site's is that within a sphere whose radius is about 0.4 of its atom's shortest bond.", "A label such as O2 counts that element's sites, in the structure's order.", "The polarisation is averaged over about 0.1 eV.", "r²SCAN can make the volume of a compound of divalent Eu 5% too small.", "r²SCAN can choose the wrong magnetic order in a metal."], "caution": "Some of these results are doubtful; see the notes after them.", "values": {"magnetic_order": "ferromagnetic", "kind_of_order_is_decided_in_this_method": true, "net_moment_μB_per_formula_unit": 14.0, "magnetisation_T": 0.95, "site_moments_μB": {"Eu": 6.47, "V": 0.28, "O2": -0.04, "O3": -0.04}, "spin_polarisation_at_fermi_level_percent": 100, "whole_band_gap_of_the_insulating_spin_eV": 4.06, "list_of_orders": [{"order": "parallel spins", "energy_meV_per_magnetic_atom": 0}, {"order": "spins opposed in all of the Eu–Eu pairs at 3.75 Å, half at 3.82 Å and none at 5.02 Å", "energy_meV_per_magnetic_atom": 24}, {"order": "spins opposed in none of the Eu–Eu pairs at 3.75 Å, half at 3.82 Å and none at 5.02 Å", "energy_meV_per_magnetic_atom": 31}, {"order": "spins opposed in none of the Eu–Eu pairs at 3.75 Å, none at 3.82 Å and all at 5.02 Å", "energy_meV_per_magnetic_atom": 35}]}, "structure": {"cell": {"a": 7.39, "b": 9.475, "c": 5.018, "beta": 101.68}, "sites": [["Eu", "4g", 0, 0.302, 0], ["V", "4i", 0.223, 0, 0.4146], ["O", "2c", 0, 0, 0.5], ["O", "4i", 0.3814, 0, 0.7152], ["O", "8j", 0.2415, 0.1487, 0.2254]], "relaxed_in": "r²SCAN", "starting_structure": "a calculated one from the Alexandria database"}, "ground_state": {"method": "r²SCAN", "program": "dft", "energy_above_hull_meV_per_atom": 35}, "notes_on_the_results": {"notes": ["By their coarse meshes of k-points, the list's energies can be several meV off.", "The crystal lies 35 meV per atom above another structure of this formula, one built by analogy with a form of Ca₂V₂O₇, in space group P-1.", "This is the lowest state found from 22 collinear starts. The list's distances and energies, per Eu, are from rougher runs with fewer k-points, on the structure relaxed from parallel spins. With the two compared states relaxed and with the full k-points, the best other state lies 23 meV per Eu higher. The list leaves out further states, from +35 up.", "It is a half-metal, with its gap in the minority spin. r²SCAN puts europium's filled 4f states too high, which often closes a gap, and then makes its magnetic order and spin polarisation unreliable. In that functional the crystal's electrons nearly fill whole bands, so the real one may well be a semiconductor."]}}